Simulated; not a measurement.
{"material": "AuSn₂ with Fe on 2 of 8 Au sites", "family": "alloyed compounds of solder joints and wire bonds", "design": {"compound": "AuSn2", "pad_additive": "Fe", "pad_percent": 20, "solder_additive": "none", "solder_percent": 30}, "formula": "Au3FeSn8", "started_from": "a measured structure of the plain compound (Zeitschrift für Naturforschung B 61, 108, 2006; Crystallography Open Database 7209398)", "space_group_of_that_start": "Pbca", "method": "r²SCAN, at 0 K, with the cell and atoms relaxed and without spin–orbit coupling", "check_against_measurements": {"summary": "For plain compounds the change of volume passed its check against diffraction, where differences between two missed by 1.6 percentage points (root mean square, 106 crystals), or 2.1 for those of Fe and Co (19). So did an additive's effect on it in alloys without Fe or Co, missing by 0.8 in 10 series. The heat was compared with calorimetry on 52 crystals, and on 11 additions, whose effects it missed by 3.7 kJ for each mole of atoms, against a bar of 2.5, and the energy above rivals is unchecked.", "properties": {"change of volume": {"bar": "missed, with an error in an additive's effect of 1.01 percentage points in alloys with Fe or Co, the only ones that missed, against a bar of 1 and 1.7 for predicting no change", "least_change_taken_as_resolved": "2.2 percentage points"}, "heat of reaction": {"bar": "missed, with an error in a change of 11 kJ for each mole of atoms, against a bar of 8 and 27 for predicting no change", "least_change_taken_as_resolved": "11.1 kJ/mol of atoms"}}}, "warnings": "The compound is in the lowest of the ordered structures that were tried, which isn't always the one that is known, and it may form only when hot or under pressure. Most measured compounds of Cu, Ni, Fe and Co give out more heat than is calculated, so a positive heat needn't mean that one doesn't form. The rivals are the elements and a list of binary compounds, calculated in the same way, with no solid solutions or ternary compounds. Phonons aren't tested.", "volume_change_on_forming_from_the_solid_elements_percent": 1.04, "heat_of_formation_kJ_per_mole_of_atoms": -6.68, "energy_above_its_rivals_kJ_per_mole_of_atoms": 5.72, "rivals_lowest_mixture_by_shares_of_the_atoms": {"Fe": 0.083, "Sn": 0.167, "AuSn2": 0.75}, "largest_move_of_an_atom_on_relaxing_angstrom": 0.18, "largest_strain_of_the_cells_shape_percent": 0.8, "passes_the_test_of_stability": false, "test_of_stability": "On relaxing, no atom moves by over 0.6 Å and the cell's shape strains by at most 12%. The crystal also lies at most 5 kJ for each mole of atoms above its rivals, or, if the compound without additives already lies above its own rivals, at most 5 kJ more than that.", "volume_cubic_angstrom_per_atom": 23.986, "density_g_per_cm3": 9.21, "structure_before_relaxing": {"cell_angstrom": [[6.8885, 0.0, 0.0], [0.0, 7.0014, 0.0], [0.0, 0.0, 11.7568]], "symbols": ["Au", "Au", "Au", "Au", "Au", "Au", "Fe", "Fe", "Sn", "Sn", "Sn", "Sn", "Sn", "Sn", "Sn", "Sn", "Sn", "Sn", "Sn", "Sn", "Sn", "Sn", "Sn", "Sn"], "fractional_positions": [[0.0118, 0.1081, 0.1165], [0.9882, 0.8919, 0.8835], [0.4882, 0.8919, 0.6165], [0.5118, 0.1081, 0.3835], [0.5118, 0.3919, 0.8835], [0.4882, 0.6081, 0.1165], [0.9882, 0.6081, 0.3835], [0.0118, 0.3919, 0.6165], [0.1291, 0.0278, 0.6723], [0.8709, 0.9722, 0.3277], [0.3709, 0.9722, 0.1723], [0.6291, 0.0278, 0.8277], [0.6291, 0.4722, 0.3277], [0.3709, 0.5278, 0.6723], [0.8709, 0.5278, 0.8277], [0.1291, 0.4722, 0.1723], [0.1474, 0.2488, 0.4106], [0.8526, 0.7512, 0.5894], [0.3526, 0.7512, 0.9106], [0.6474, 0.2488, 0.0894], [0.6474, 0.2512, 0.5894], [0.3526, 0.7488, 0.4106], [0.8526, 0.7488, 0.0894], [0.1474, 0.2512, 0.9106]]}, "structure_after_relaxing": {"cell_angstrom": [[6.884, 0.0128, 0.0204], [0.013, 7.0408, 0.0268], [0.035, 0.0447, 11.8774]], "symbols": ["Au", "Au", "Au", "Au", "Au", "Au", "Fe", "Fe", "Sn", "Sn", "Sn", "Sn", "Sn", "Sn", "Sn", "Sn", "Sn", "Sn", "Sn", "Sn", "Sn", "Sn", "Sn", "Sn"], "fractional_positions": [[0.0136, 0.11834, 0.11904], [0.9864, 0.88166, 0.88096], [0.48437, 0.88678, 0.61523], [0.51563, 0.11322, 0.38477], [0.5117, 0.38479, 0.8775], [0.4883, 0.61521, 0.1225], [0.99279, 0.60731, 0.3855], [0.00721, 0.39269, 0.6145], [0.11321, 0.03641, 0.66472], [0.88679, 0.96359, 0.33528], [0.37649, 0.98272, 0.17533], [0.62351, 0.01728, 0.82467], [0.64314, 0.47979, 0.33198], [0.35686, 0.52021, 0.66802], [0.87234, 0.52341, 0.81357], [0.12766, 0.47659, 0.18643], [0.14673, 0.26513, 0.42172], [0.85327, 0.73487, 0.57828], [0.35178, 0.73935, 0.91418], [0.64822, 0.26065, 0.08582], [0.65516, 0.24834, 0.59109], [0.34484, 0.75166, 0.40891], [0.85744, 0.75714, 0.0947], [0.14256, 0.24286, 0.9053]]}, "additives_sites": "One ordered arrangement, the lowest that the learned potential PET-MAD found on relaxing candidates. It also gave the starting volume.", "moments_from_a_parallel_start_bohr_magnetons": [-0.0, -0.0, -0.01, -0.01, -0.0, -0.0, 2.64, 2.64, -0.02, -0.02, 0.0, 0.0, -0.02, -0.02, -0.01, -0.01, -0.04, -0.04, 0.0, 0.0, -0.02, -0.02, 0.01, 0.01], "unused_percentage": "Where the design's additive is \"none\", nothing is added, and the percentage beside it has no effect.", "run_times": ["search of arrangements with the learned potential PET-MAD (24 atoms): 48 s on 16 vCPUs (AMD EPYC).", "r²SCAN relaxation of the cell, 2 runs (24 atoms): 1,327 to 2,096 s each on 16 vCPUs (AMD EPYC).", "r²SCAN relaxation of the cell, 2 runs (24 atoms): 868 to 1,465 s each on 60 vCPUs (AMD EPYC)."]}